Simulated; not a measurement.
{"formula": "LaAu5S4", "space_group": "P-1", "property": "infrared spectrum", "method": {"name": "r²SCAN, from the harmonic vibrations at Γ and the Born charges", "program": "dft", "known_error": "In our tests of r²SCAN on 200 measured infrared and Raman lines of 41 crystals, half of the frequencies were within 1.6% and nine in ten within 7%, soft ones worst, but no intensity was compared with a measurement."}, "notes": ["By symmetry, the optical modes are 12Ag, seen in Raman spectra alone; and 15Au, seen in infrared spectra alone.", "Only a few kinds of bond are examined in naming a mode's motion, so it may also stretch others.", "The lines are at their harmonic, transverse frequencies. Stability away from Γ wasn't calculated. Intensities are areas, averaged over directions and for a mole of the formula as it's written. A relative one has the largest as 100, and is null where symmetry forbids the line. Only the main shares of the kinetic energy are given.", "The values leave out spin–orbit coupling.", "The remaining notes are on the crystal's structure and ground state.", "The gap in r²SCAN is typically 20 to 30% too narrow, by our tests.", "With spin–orbit coupling a gap in r²SCAN is usually too narrow, so it needn't be nearer the real one than the gap without."], "caution": "Some of these results are doubtful; see the notes after them.", "values": {"infrared_active_lines": 15, "strongest_line_cm-1": 331, "its_intensity_km_per_mol": 581, "total_intensity_km_per_mol": 2078, "highest_polar_longitudinal_frequency_cm-1": 355, "lines": [{"frequency_cm-1": 32, "symmetry": "Au", "relative_intensity": 7, "raman_active": false, "kinetic_energy": "La 58%, Au 31%"}, {"frequency_cm-1": 36, "symmetry": "Ag", "relative_intensity": null, "raman_active": true, "kinetic_energy": "Au 92%"}, {"frequency_cm-1": 40, "symmetry": "Au", "relative_intensity": 6, "raman_active": false, "kinetic_energy": "Au 84%"}, {"frequency_cm-1": 43, "symmetry": "Ag", "relative_intensity": null, "raman_active": true, "kinetic_energy": "Au 93%"}, {"frequency_cm-1": 50, "symmetry": "Ag", "relative_intensity": null, "raman_active": true, "kinetic_energy": "Au 96%"}, {"frequency_cm-1": 55, "symmetry": "Ag", "relative_intensity": null, "raman_active": true, "kinetic_energy": "Au 98%"}, {"frequency_cm-1": 58, "symmetry": "Au", "relative_intensity": 0, "raman_active": false, "kinetic_energy": "Au 91%"}, {"frequency_cm-1": 59, "symmetry": "Au", "relative_intensity": 1, "raman_active": false, "kinetic_energy": "Au 84%"}, {"frequency_cm-1": 62, "symmetry": "Ag", "relative_intensity": null, "raman_active": true, "kinetic_energy": "Au 97%"}, {"frequency_cm-1": 65, "symmetry": "Au", "relative_intensity": 7, "raman_active": false, "kinetic_energy": "La 53%, Au 41%"}, {"frequency_cm-1": 73, "symmetry": "Au", "relative_intensity": 5, "raman_active": false, "kinetic_energy": "Au 78%, La 17%"}, {"frequency_cm-1": 77, "symmetry": "Ag", "relative_intensity": null, "raman_active": true, "kinetic_energy": "Au 85%, S 15%"}, {"frequency_cm-1": 85, "symmetry": "Au", "relative_intensity": 7, "raman_active": false, "kinetic_energy": "Au 77%, La 18%"}, {"frequency_cm-1": 103, "symmetry": "Au", "relative_intensity": 29, "raman_active": false, "kinetic_energy": "La 53%, Au 44%"}, {"frequency_cm-1": 107, "symmetry": "Au", "relative_intensity": 6, "raman_active": false, "kinetic_energy": "Au 76%, La 15%"}, {"frequency_cm-1": 161, "symmetry": "Au", "relative_intensity": 87, "raman_active": false, "kinetic_energy": "S 81%, La 16%"}, {"frequency_cm-1": 174, "symmetry": "Ag", "relative_intensity": null, "raman_active": true, "kinetic_energy": "S 99%"}, {"frequency_cm-1": 247, "symmetry": "Ag", "relative_intensity": null, "raman_active": true, "kinetic_energy": "S 97%", "motion": "stretches Au–S"}, {"frequency_cm-1": 254, "symmetry": "Au", "relative_intensity": 49, "raman_active": false, "kinetic_energy": "S 88%", "motion": "stretches Au–S"}, {"frequency_cm-1": 289, "symmetry": "Ag", "relative_intensity": null, "raman_active": true, "kinetic_energy": "S 86%", "motion": "stretches Au–S"}, {"frequency_cm-1": 300, "symmetry": "Au", "relative_intensity": 51, "raman_active": false, "kinetic_energy": "S 82%, Au 18%", "motion": "stretches Au–S"}, {"frequency_cm-1": 312, "symmetry": "Au", "relative_intensity": 1, "raman_active": false, "kinetic_energy": "S 93%", "motion": "stretches Au–S"}, {"frequency_cm-1": 316, "symmetry": "Ag", "relative_intensity": null, "raman_active": true, "kinetic_energy": "S 85%", "motion": "stretches Au–S"}, {"frequency_cm-1": 331, "symmetry": "Au", "relative_intensity": 100, "raman_active": false, "kinetic_energy": "S 87%", "motion": "stretches Au–S"}, {"frequency_cm-1": 349, "symmetry": "Ag", "relative_intensity": null, "raman_active": true, "kinetic_energy": "S 96%", "motion": "stretches Au–S"}, {"frequency_cm-1": 353, "symmetry": "Au", "relative_intensity": 2, "raman_active": false, "kinetic_energy": "S 91%", "motion": "stretches Au–S"}, {"frequency_cm-1": 358, "symmetry": "Ag", "relative_intensity": null, "raman_active": true, "kinetic_energy": "S 98%", "motion": "stretches Au–S"}]}, "structure": {"cell": {"a": 4.51, "b": 7.112, "c": 7.604, "alpha": 74.98, "beta": 88.55, "gamma": 86.12}, "sites": [["La", "1a", 0, 0, 0], ["Au", "1b", 0, 0, 0.5], ["Au", "2i", 0.1697, 0.5159, 0.7952], ["Au", "2i", 0.4412, 0.2674, 0.5114], ["S", "2i", 0.1875, 0.2289, 0.2496], ["S", "2i", 0.4939, 0.2425, 0.8207]], "relaxed_in": "r²SCAN", "starting_structure": "a calculated one from the Alexandria database"}, "ground_state": {"method": "r²SCAN", "program": "dft", "energy_above_hull_meV_per_atom": 89, "magnetic_order": "none"}, "notes_on_the_results": {"notes": ["The second strongest line, at 161 cm⁻¹, is 87% as strong as the strongest, so a small error could make them change places.", "The Born charges, as means over directions and each element's atoms, are 5.27 for La, 0.44 for Au and −1.87 for S. A line's dipole needn't follow from the mean Born charges, since their principal values run from −0.27 to 1.59 for Au and from −2.88 to −1.03 for S."]}, "run_times": {"this_property": ["r²SCAN DFPT Γ-point phonons, permittivity and Born charges with their ground state (10 atoms, 96 k-points, further k-points of its own for the field's response): 2.7 min on 16 vCPUs (Intel Xeon)."]}}